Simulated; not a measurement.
{"formula": "Li4Al3Ge3O12Br", "space_group": "P-43n", "property": "surface energy and band edges", "of": {"face": "(1 1 1)", "terminations": ["half a plane of O, with 3 O at 0.15 Å beneath it as cut", "half a plane of O, with Li at 0.30 Å beneath it as cut"]}, "method": {"name": "r²SCAN on a slab", "program": "dft"}, "notes": ["The cut leaves half of one plane on each side, and a face that ends in a whole plane can have very different values.", "The cut breaks 7.0 Li–O (2.00 Å), 3.1 Al–O (1.75 Å), 1.5 Ge–O (1.75 Å) and 0.8 Li–Br (2.68 Å) bonds per nm², for the two new faces together.", "The slab's two sides differ, so its energy and stress are their means, and any pair of numbers is in the order of the terminations.", "The slab is bare and stoichiometric. A learned potential (PET-OMat) chose its cut.", "The remaining notes are on the crystal's structure and ground state.", "The gap in r²SCAN is typically 20 to 30% too narrow, by our tests."], "caution": "Some of these results are doubtful; see the notes after them.", "values": {"mean_surface_energy_J_per_m2": null, "ionisation_energy_eV": null, "electron_affinity_eV": null}, "structure": {"cell": {"a": 8.645}, "sites": [["Li", "8e", 0.1791, 0.1791, 0.1791], ["Al", "6c", 0.25, 0.5, 0], ["Ge", "6d", 0.25, 0, 0.5], ["O", "24i", 0.0971, 0.3621, 0.6384], ["Br", "2a", 0, 0, 0]], "relaxed_in": "r²SCAN", "starting_structure": "a calculated one from the Materials Project", "slab": {"atoms": 230, "thickness_A": 25.0, "surface_cell": {"a": 12.23, "b": 12.23, "gamma": 60.0}}}, "ground_state": {"method": "r²SCAN", "program": "dft", "energy_above_hull_meV_per_atom": 2, "magnetic_order": "none"}, "notes_on_the_results": {"notes": ["As cut, the slab has an electric field inside, from a polar cut or from charge that passes between its sides, and it wasn't relaxed. Another termination of this face needn't have one. Such a field tilts a slab's levels, and makes its energy depend on its thickness. So its figures are unreliable, and none is given as a value."], "on_the_method": {"known_error": "None applies, since it gives no value."}}, "run_times": {"this_property": ["The learned potential PET-OMat, first guess at the structure, which DFT may not use (46 atoms): 10 s on 4 vCPUs (AMD EPYC).", "The learned potential PET-OMat, screening and relaxations of candidate slabs, 8 runs: from 9 s (at most 128 atoms) to 9.4 min (at most 200 atoms, 6 faces) on 16 vCPUs, summing to 32 min.", "r²SCAN single point, 22 runs: from 13 s (92 atoms, 2 k-points, cell with vacuum) to 19 min (276 atoms, 15 k-points, cell with vacuum) on 16 vCPUs (AMD EPYC), summing to 1.7 h.", "r²SCAN single point, 5 runs (46 atoms): from 20 s (3×3×3 k-mesh) to 75 s (42 k-points) on 4 vCPUs (AMD EPYC), summing to 3.6 min.", "r²SCAN relaxation in a fixed cell, 2 runs (4 k-points, cell with vacuum): 56 s (92 atoms, 8 steps) and 72 s (138 atoms, 7 steps) on 16 vCPUs (AMD EPYC).", "r²SCAN single point with band energies (138 atoms, 6 k-points, bands at 17 k-points, cell with vacuum): 2.5 min on 16 vCPUs (AMD EPYC).", "r²SCAN single point with band energies (46 atoms, 3×3×3 k-mesh, bands at 1 k-point): 17 s on 4 vCPUs (AMD EPYC).", "HSE06 single point with band energies (46 atoms, 3×3×3 k-mesh, bands at 1 k-point): 31 s on 32 vCPUs (AMD EPYC).", "HSE06 single point (92 atoms, 2 k-points, cell with vacuum): 78 s on 16 vCPUs (AMD EPYC).", "Together these used 38 vCPU-hours.", "These runs were for 8 cuts of its faces together."]}}